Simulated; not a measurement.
{"formula": "CuAlHfS4", "space_group": "Imma", "property": "elastic stiffness", "method": {"name": "r²SCAN, from the stresses under strains of about 1% with the atoms relaxed, at 0 K", "program": "dft", "known_error": "In our tests of r²SCAN on semiconductors and insulators without moments, the bulk modulus was typically 6% from the measured one (167 crystals), and the shear modulus 4%, mostly too high (57). The strained cells have tetrahedra with Blöchl's correction."}, "notes": ["The constants are the independent ones, in Voigt's notation, with x along a and y in the plane of a and b.", "The first three moduli are a polycrystal's, as Hill's means of Reuss's and Voigt's bounds, and they give the sound speeds and the Debye temperature. The hydrostatic bulk modulus is a single crystal's, in the limit of zero pressure. The minimum conductivity is Cahill's estimate of what vibrations alone would carry in the same solid fully disordered, at high temperature, and isn't the crystal's.", "An elastically stable crystal can still have unstable vibrations.", "The values leave out spin–orbit coupling.", "The remaining notes are on the crystal's structure and ground state.", "r²SCAN puts Cu's and Ag's filled d levels too high, so such a compound's gap is typically 0.6 to 1.1 eV too narrow, and can close."], "values": {"bulk_modulus_GPa": 92.0, "shear_modulus_GPa": 42.4, "young_modulus_GPa": 110, "poisson_ratio": 0.3, "elastically_stable": true, "elastic_constants_GPa": {"C11": 159, "C12": 44.7, "C13": 75.7, "C22": 171, "C23": 66.3, "C33": 126, "C44": 49.8, "C55": 56.8, "C66": 27.8}, "density_g_per_cm3": 5.01, "hydrostatic_bulk_modulus_GPa": 91.9, "bulk_modulus_bounds_GPa": [91.9, 92.1], "shear_modulus_bounds_GPa": [40.0, 44.8], "universal_anisotropy_index": 0.6, "bulk_over_shear_modulus": 2.17, "young_moduli_along_x_y_z_GPa": [113, 136, 76.8], "linear_compressibilities_along_x_y_z_per_TPa": [3.37, 3.36, 4.15], "longitudinal_sound_speed_km_per_s": 5.45, "transverse_sound_speed_km_per_s": 2.91, "mean_sound_speed_km_per_s": 3.25, "debye_temperature_K": 364, "minimum_lattice_thermal_conductivity_W_per_m_K": 0.89}, "structure": {"cell": {"a": 7.129, "b": 7.208, "c": 10.253}, "sites": [["Cu", "4e", 0, 0.25, 0.6332], ["Al", "4c", 0.25, 0.25, 0.25], ["Hf", "4a", 0, 0, 0], ["S", "8h", 0, 0.0218, 0.2481], ["S", "8i", 0.2486, 0.25, 0.0067]], "relaxed_in": "r²SCAN", "starting_structure": "a calculated one from the Alexandria database"}, "ground_state": {"method": "r²SCAN", "program": "dft", "energy_above_hull_meV_per_atom": 40, "magnetic_order": "none"}, "run_times": {"this_property": ["r²SCAN relaxation in a fixed cell for the elastic constants, 6 runs (14 atoms, 10×10×10 k-mesh): from 44 s to 75 s (both of those: 4 steps) on 16 vCPUs (Intel Xeon), summing to 5.7 min."]}}